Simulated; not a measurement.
{"formula": "Bi2O3", "space_group": "Pccn", "property": "point defect", "of": {"defect": "Mg on Bi's site"}, "method": {"name": "HSE06 supercell at one k-point, with the atoms held where r²SCAN left them after a search in PBEsol, and corrected for its size", "program": "VASP 6.6.1, with our DFT code for the band gap and the permittivities, and pydefect 0.10.1 for the correction", "known_error": "Only two deep acceptors' levels were checked, which were 0.06 and 0.13 eV deeper than measured; it binds localised holes less deeply than our study in r²SCAN, by up to 2 eV in the widest gaps."}, "notes": ["Charges from +1 to −1 were calculated, in a supercell of 80 atoms whose images lie 11.2 Å apart. There, at one mean-value k-point, away from Γ, VASP relaxed seven defect structures with PBEsol, and then, with r²SCAN, the best at each charge that the defect held. A relaxation stops, often at its first step in the second functional, once it is predicted to gain under 4 meV more in the first or 8 meV in the second, and that gain is counted. One that runs out of steps may have up to 50 meV left. The size correction (after Kumagai and Oba) uses a static permittivity of 15 to 63 by axis.", "In such a compound of Bi, HSE06's gap may be too wide as well as too narrow, and the levels' depths err with it."], "caution": "Some of these results are doubtful; see the notes after them.", "structure": {"cell": {"a": 5.118, "b": 12.689, "c": 5.602}, "sites": [["Bi", "8e", 0.0418, 0.1261, 0.1823], ["O", "4c", 0.25, 0.25, 0.4902], ["O", "8e", 0.1256, 0.0575, 0.8343]], "relaxed_in": "r²SCAN", "starting_structure": "a measured one from the Crystallography Open Database"}, "values": {"host_band_gap_eV": 3.27, "stable_charges": [1, -1], "transition_levels": [{"charges": "+1/-1", "above_valence_band_eV": 0.71, "below_conduction_band_eV": 2.56}]}, "ground_state": {"method": "r²SCAN", "program": "our DFT code", "energy_above_hull_meV_per_atom": 0, "magnetic_order": "none"}, "notes_on_the_results": {"notes": ["VASP then ran HSE06 on three of the defect's structures and on the perfect cell, with the atoms held. Those are the states that were stable in r²SCAN or might become so, and the hybrid hasn't tested any other charge. The valence-band top is the perfect cell's highest level, moved by r²SCAN's step from its k-point to the true top, and the gap of 3.3 eV is HSE06's by our DFT code. These values leave out spin–orbit coupling, which narrows the ground state's gap by 0.09 eV.", "As the Fermi level rises through the gap, the defect's charge goes from +1 to −1. (+1/−1) lies 0.71 eV above the valence-band top and 2.56 eV below the conduction-band bottom. It takes more than one electron at once (negative U), and there the charge 0 lies 0.19 eV higher.", "Counting from the valence-band top, the study from r²SCAN's energies, in the same gap, has (+1/0) unsettled at 0.48 eV; (0/−1) at 0.72 eV. That study's energy at a charge of 0 isn't plain r²SCAN's, whose self-interaction tends to spread a carrier. The trapped hole's energy is taken from its orbital, as calculated in the same structure without that carrier.", "At a charge of −1, it has 4 O at 1.95 to 2.21 Å, where Bi had 4 O at 2.09 to 2.48 Å, and lies 0.4 Å off the site. At a charge of +1, it has 5 O at 1.98 to 2.34 Å, where Bi had 4 O at 2.09 to 2.48 Å, and lies 0.5 Å off the site, and one O atom has moved 0.7 Å towards the defect's site.", "At a charge of +1, HSE06 leaves a force of 1.1 eV/Å, net of any in the perfect cell, on an atom, so that state might gain up to some tenths of an eV by relaxing. With self-interaction taken out, the study in r²SCAN traps a hole 0.72 eV from the valence-band top, at a charge of 0. Methods can differ by half an eV or more on such a carrier, even on one structure.", "Places off the site weren't searched at a charge of −1, and so small an ion may lie lower at one. This Mg has no valence electron left to give once the defect's charge is −1, so at +1 the further holes are on the host's atoms, some of which may have formed a new bond. Only the nearest neighbours are listed, so longer bonds may be left out.", "Another form of this crystal is 3 meV per atom lower, so this one may be unstable to a distortion that this supercell can't hold.", "The remaining notes are on the crystal's structure and ground state.", "Without spin–orbit coupling, a wide gap in r²SCAN of an oxide of Bi is typically within about 10% of the measured edge of absorption."]}, "run_times": {"this_property": ["Our DFT code, r²SCAN single point (20 atoms, 24 k-points): 14 s on 4 vCPUs (AMD EPYC).", "Our DFT code, HSE06 single point (20 atoms, 24 k-points): 51 s on 16 vCPUs (AMD EPYC).", "Our DFT code, r²SCAN single point with band energies (20 atoms, 64 k-points, bands at 4 k-points): 18 s on 4 vCPUs (AMD EPYC).", "Our DFT code, r²SCAN DFPT Γ-point phonons, permittivity and Born charges with their ground state (20 atoms, 48 k-points, further k-points of its own for the field's response): 1.7 min on 16 vCPUs (AMD EPYC).", "Our DFT code, r²SCAN DFPT Γ-point phonons with their ground state (20 atoms, 168 k-points): 2.4 min on 16 vCPUs (AMD EPYC).", "pydefect, finite-size charge corrections, 17 runs: 2 to 4 s each on 4 vCPUs, summing to 42 s.", "Its runs, timed or not, include those on the perfect crystal, and the semilocal search for the defect's structures."]}}